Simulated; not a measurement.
{"formula": "Ge", "space_group": "Fd-3m", "property": "a dopant's or impurity's charge states, levels and formation energy", "of": {"defect": "F on Ge's site"}, "series": ["Guests on Ge's site in Ge (Fd-3m)", "F on Ge's site in different crystals"], "results": {"r²SCAN": {"method": {"name": "r²SCAN supercell at one k-point, searched from several starting structures in PBEsol, corrected for its size, and set against HSE06's band edges, with the energies of the states that are stable or nearly so from a larger supercell of 128 atoms at four k-points", "program": "VASP 6.6.1 for the supercells and the alignment of the band edges, and our DFT code for the host's permittivities, gap in HSE06 and competing phases, with our own scripts for the search, the relaxations and the size correction", "known_error": "As it's run here, against 16 measured levels of s and p elements on a site (12 in Si or Ge), this method was 0.09 eV off on average, or 7% of the gap (34% at worst), where guessing mid-gap is 31% off. That passed our mark. It gave no value for 2 more. For impurities of all sorts it missed our pass mark in Ge, since it lacked over a fifth of the levels and it often mistook the change from one guest to another: 29 levels were 24% of the gap off on average, and mostly too high. The tests of the method as it's run here weren't blind: the calculation, and our rules for which values count, were refined after results on those cases had been seen, though nothing was fitted to them. Formation energies were checked only for 8 interstitial 3d metals in Si, and were 0.43 eV (16%) from measured ones on average, and mostly too low.", "formation_energies": "They are VASP's, all lowered by 0.01 eV, which is our DFT code's difference from it on single points at a charge of 0, each with its own elements. That is because VASP's PAW files here are lighter."}, "values": {"host_band_gap_in_HSE06_eV": 0.76, "stable_charges": [0, -1, -3], "further_charges_may_be_stable": true, "transition_levels": [{"charges": "0/-1", "above_valence_band_eV": 0.4, "below_conduction_band_eV": 0.36}, {"charges": "-1/-3", "above_valence_band_eV": 0.6, "below_conduction_band_eV": 0.16}], "formation_energy_with_fermi_level_at_valence_band_top_eV": {"+1": 3.04, "0": 3.02, "-1": 3.42, "-2": 4.07, "-3": 4.63}, "formation_energy_with_fermi_level_in_mid_gap_eV": 3.02, "growth_for_these_energies": {"favours_the_defect": "most", "chemical_potentials_from_elements_at_0_K_eV": {"F": -3.29, "Ge": 0.0}, "in_equilibrium_with": ["solid Ge₅F₁₂ from the Materials Project"]}, "unpaired_electrons": {"0": 1, "-1": 0, "-3": 0}}, "bader_charges": {"method": "Bader's partition of r²SCAN's density in our DFT code, on VASP's structures and spins, in units of e. They are usually much smaller than formal charges.", "by_the_cell's_charge": {"0": {"guest": -0.79, "atom_that_it_replaces": 0.0, "nearest_neighbours": [{"element": "Ge", "count": 1, "mean_charge": 0.53, "in_the_perfect_crystal": 0.0}]}, "−1": {"guest": -0.8, "atom_that_it_replaces": 0.0, "nearest_neighbours": [{"element": "Ge", "count": 2, "mean_charge": 0.36, "in_the_perfect_crystal": 0.0}]}, "−3": {"guest": -0.79, "atom_that_it_replaces": 0.0, "nearest_neighbours": [{"element": "Ge", "count": 1, "mean_charge": 0.44, "in_the_perfect_crystal": 0.0}]}}}, "second_code": {"method": "Our DFT code repeated the stable states in r²SCAN as single points on VASP's structures and spins, with its own PAW files and its own energies of the elements. It then searched each for a lower electronic state, with the spin free and the atoms held. The structures, the band edges, any change in a larger supercell and any hydrogen-like estimate are taken from the first calculation, so those aren't checked.", "levels_above_valence_band": {"(0/−1)": {"VASP_eV": 0.4, "dft_eV": 0.42, "difference_as_percent_of_the_gap": 2.4}, "(−1/−3)": {"VASP_eV": 0.6, "dft_eV": 0.57, "difference_as_percent_of_the_gap": -3.7}}, "formation_energy_from_the_elements_in_mid_gap": {"VASP_eV": -0.26, "dft_eV": -0.27, "difference_as_percent": -1.9}, "search_by_charge": {"0": "It found no state more than 0.05 eV lower.", "−1": "It found no state more than 0.05 eV lower.", "−3": "It found no state more than 0.05 eV lower."}}}, "HSE06": {"method": {"name": "HSE06 supercell at one k-point, with the atoms relaxed from where r²SCAN left them after a search in PBEsol, and corrected for its size, with r²SCAN's changes of energy in a larger supercell of 128 atoms at four k-points", "program": "Our DFT code, after the semilocal runs in VASP 6.6.1, with our own scripts for the search, the relaxations and the size correction", "known_error": "As it's run here, against 18 measured levels of s and p elements on a site (13 in Si or Ge), this method was 0.08 eV off on average, or 9% of the gap (36% at worst), and mostly too high, where guessing mid-gap is 32% off. That passed our mark. For impurities of all sorts it missed our pass mark in Ge, since it lacked over a fifth of the levels and it often mistook the change from one guest to another: 30 levels were 24% of the gap off on average, and mostly too high. The tests of the method as it's run here weren't blind: the calculation, and our rules for which values count, were refined after results on those cases had been seen, though nothing was fitted to them."}, "values": {"host_band_gap_eV": 0.76, "stable_charges": [1, 0, -1, -2, -3], "transition_levels": [{"charges": "+1/0", "above_valence_band_eV": 0.03, "below_conduction_band_eV": 0.73}, {"charges": "0/-1", "above_valence_band_eV": 0.39, "below_conduction_band_eV": 0.37}, {"charges": "-1/-2", "above_valence_band_eV": 0.51, "below_conduction_band_eV": 0.25}, {"charges": "-2/-3", "above_valence_band_eV": 0.65, "below_conduction_band_eV": 0.11}]}}, "DD-RSH-CAM": {"method": {"name": "DD-RSH-CAM supercell at one k-point, with the atoms relaxed from where r²SCAN left them after a search in PBEsol, and corrected for its size, with r²SCAN's changes of energy in a larger supercell of 128 atoms at four k-points", "program": "Our DFT code, after the semilocal runs in VASP 6.6.1, with our own scripts for the search, the relaxations and the size correction", "known_error": "As it's run here, against 16 measured levels of s and p elements on a site (13 in Si or Ge), this method was 0.10 eV off on average, or 10% of the gap (42% at worst), and mostly too high, where guessing mid-gap is 31% off. That passed our mark. It gave no value for 2 more. For impurities of all sorts it missed our pass mark in Ge, since it lacked over a fifth of the levels and it often mistook the change from one guest to another: 30 levels were 23% of the gap off on average, and mostly too high. The tests of the method as it's run here weren't blind: the calculation, and our rules for which values count, were refined after results on those cases had been seen, though nothing was fitted to them."}, "values": {"host_band_gap_eV": 0.71, "stable_charges": null, "transition_levels": [{"charges": "0/-1", "above_valence_band_eV": 0.31, "below_conduction_band_eV": 0.4}, {"charges": "-1/-2", "above_valence_band_eV": null, "below_conduction_band_eV": null}, {"charges": "-2/-3", "above_valence_band_eV": null, "below_conduction_band_eV": null}]}}}, "agreement": "The functionals r²SCAN and HSE06 agree that this defect can turn negative (an acceptor level), but not on whether it can also turn positive (a donor level): in r²SCAN it is stable at a charge of 0, −1 and −3; in HSE06 at +1, 0, −1, −2 and −3. A level counts here however deep it is, and needn't dope the crystal. Further charges may be stable in r²SCAN. The defect has no settled list of charges in DD-RSH-CAM. The one level that can be compared is (0/−1): r²SCAN, HSE06 and DD-RSH-CAM put it 53%, 51% and 44% of the way up their gaps, and differ by 9% of the gap. Levels that aren't settled in DD-RSH-CAM are left out of this comparison, and may differ more. These results aren't independent: the hybrids start from r²SCAN's structures and spins, or from each other's, and try no other charge, and r²SCAN takes HSE06's band edges.", "formation_energy_from_the_elements_in_mid_gap": {"about": "The guest comes from its element at 0 K, and any atom that it replaces returns to its own, so no compound limits their chemical potentials. The Fermi level is in the middle of HSE06's gap, and each method has its own lowest charge there. The elements have r²SCAN's structures and magnetic orders in each method, but for weak moments and moves worth under 0.05 eV, and any change that r²SCAN found in a larger supercell is added in each. Unless it's noted otherwise, the r²SCAN and rev-vdW-DF2 values are VASP's, shifted by our DFT code's difference from it on single points in r²SCAN. The HSE06 value comes from the same code and supercells as its levels, with no dispersion forces. The rev-vdW-DF2 value comes from single points in VASP on r²SCAN's structures and spins, at each charge within 0.5 eV of the lowest in r²SCAN. HSE06's and rev-vdW-DF2's formation energies haven't been checked against measurements. The charge in mid-gap is 0 in r²SCAN, 0 in HSE06, −1 in rev-vdW-DF2.", "r²SCAN": {"program": "VASP, shifted towards our DFT code", "charge": 0, "energy_eV": -0.27}, "HSE06": {"program": "our DFT code", "charge": 0, "energy_eV": 0.08, "by_charge_with_fermi_level_at_valence_band_top_eV": {"+1": 0.05, "0": 0.08, "−1": 0.47, "−2": 0.98, "−3": 1.63}}, "rev-vdW-DF2": {"program": "VASP, shifted towards our DFT code", "charge": -1, "energy_eV": -1.05}, "agreement": {"on_the_sign": "too near zero to tell", "spread_eV": 1.13, "spread_as_percent_of_the_mean_size": 242}}, "explaining_quantities": {"about": "These are for the first supercell, and the charges that came out stable, except those whose energy is only an estimate. Each functional relaxes from the last one's structure, and stops once it's predicted to gain under 8 meV more (16 in r²SCAN, after its first step), so distances may be a few hundredths of an Å off its own minimum, or still the last one's. One k-point can split bonds that should be equal, by as much as 6% for a soft centre in a narrow gap, and so a splitting of that size doesn't show a real distortion. A guest's move off its site may be false too. Orbitals are Kohn–Sham ones at the supercell's one k-point, which misses the band edges, and count from that functional's own valence-band top with no correction for the cell's charge, so they aren't transition levels. The nearest atoms needn't all be bonded.", "host_band_edges_on_r²SCAN's_structure_with_the_mean_potentials_aligned": {"r²SCAN": {"valence_band_top_eV": 0.0, "conduction_band_bottom_eV": 0.39}, "HSE06": {"valence_band_top_eV": -0.14, "conduction_band_bottom_eV": 0.62}}, "host_static_permittivity_in_r²SCAN_principal_values": [17.6, 17.6, 17.6], "r²SCAN": {"moments_and_shares": "within VASP's atomic spheres", "nearest_atoms_of_the_replaced_atom_Å": {"Ge": [2.45, 2.45, 2.46, 2.46]}, "by_charge": {"0": {"nearest_atoms_Å": {"Ge": [1.85, 2.72, 2.76, 3.07]}, "guest_off_its_site_Å": 1.13, "largest_move_of_a_host_atom_Å": 0.29, "the_cell's_moment_μB": 1, "moment_on_the_guest_μB": 0.02, "highest_filled_orbital": {"eV": -0.08, "percent_on_the_guest": 2}, "lowest_empty_orbital": {"eV": 0.32, "percent_on_the_guest": 2}}, "-1": {"nearest_atoms_Å": {"Ge": [2.03, 2.11, 3.05, 3.06]}, "guest_off_its_site_Å": 1.36, "largest_move_of_a_host_atom_Å": 0.53, "the_cell's_moment_μB": 0, "highest_filled_orbital": {"eV": -0.32, "percent_on_the_guest": 1}, "lowest_empty_orbital": {"eV": 0.44, "percent_on_the_guest": 2}}, "-3": {"nearest_atoms_Å": {"Ge": [1.85, 2.39, 2.88, 2.92]}, "guest_off_its_site_Å": 1.4, "largest_move_of_a_host_atom_Å": 0.63, "the_cell's_moment_μB": 0, "highest_filled_orbital": {"eV": 0.08, "percent_on_the_guest": 1}, "lowest_empty_orbital": {"eV": 1.1, "percent_on_the_guest": 0}}}}, "HSE06": {"moments_and_shares": "Hirshfeld's and Voronoi's, in our DFT code", "nearest_atoms_of_the_replaced_atom_Å": {"Ge": [2.45, 2.45, 2.46, 2.46]}, "by_charge": {"+1": {"nearest_atoms_Å": {"Ge": [1.82, 2.92, 2.93, 2.95]}, "guest_off_its_site_Å": 0.82, "largest_move_of_a_host_atom_Å": 0.21, "the_cell's_moment_μB": 0, "highest_filled_orbital": {"eV": -0.5, "percent_on_the_guest": 1}, "lowest_empty_orbital": {"eV": 0.79, "percent_on_the_guest": 5}}, "0": {"nearest_atoms_Å": {"Ge": [1.84, 2.72, 2.76, 3.08]}, "guest_off_its_site_Å": 1.12, "largest_move_of_a_host_atom_Å": 0.29, "the_cell's_moment_μB": 1, "moment_on_the_guest_μB": 0.02, "highest_filled_orbital": {"eV": -0.07, "percent_on_the_guest": 4}, "lowest_empty_orbital": {"eV": 0.65, "percent_on_the_guest": 3}}, "-1": {"nearest_atoms_Å": {"Ge": [2.03, 2.1, 3.05, 3.05]}, "guest_off_its_site_Å": 1.36, "largest_move_of_a_host_atom_Å": 0.53, "the_cell's_moment_μB": 0, "highest_filled_orbital": {"eV": -0.4, "percent_on_the_guest": 1}, "lowest_empty_orbital": {"eV": 0.72, "percent_on_the_guest": 5}}, "-2": {"nearest_atoms_Å": {"Ge": [1.83, 2.43, 2.95, 2.97]}, "guest_off_its_site_Å": 1.38, "largest_move_of_a_host_atom_Å": 0.56, "the_cell's_moment_μB": 1, "moment_on_the_guest_μB": 0.02, "highest_filled_orbital": {"eV": 0.02, "percent_on_the_guest": 3}, "lowest_empty_orbital": {"eV": 0.69, "percent_on_the_guest": 3}}, "-3": {"nearest_atoms_Å": {"Ge": [1.84, 2.4, 2.88, 2.93]}, "guest_off_its_site_Å": 1.41, "largest_move_of_a_host_atom_Å": 0.63, "the_cell's_moment_μB": 0, "highest_filled_orbital": {"eV": 0.02, "percent_on_the_guest": 2}, "lowest_empty_orbital": {"eV": 1.45, "percent_on_the_guest": 0}}}}, "DD-RSH-CAM": {"moments_and_shares": "Hirshfeld's and Voronoi's, in our DFT code", "nearest_atoms_of_the_replaced_atom_Å": {"Ge": [2.45, 2.45, 2.46, 2.46]}, "by_charge": {"0": {"is_settled": false, "nearest_atoms_Å": {"Ge": [1.8, 2.7, 2.75, 3.08]}, "guest_off_its_site_Å": 1.14, "largest_move_of_a_host_atom_Å": 0.37, "the_cell's_moment_μB": 1, "moment_on_the_guest_μB": 0.02, "highest_filled_orbital": {"eV": -0.12, "percent_on_the_guest": 3}, "lowest_empty_orbital": {"eV": 0.47, "percent_on_the_guest": 3}}, "-1": {"is_settled": false, "nearest_atoms_Å": {"Ge": [2.0, 2.08, 3.03, 3.04]}, "guest_off_its_site_Å": 1.37, "largest_move_of_a_host_atom_Å": 0.54, "the_cell's_moment_μB": 0, "highest_filled_orbital": {"eV": -0.36, "percent_on_the_guest": 1}, "lowest_empty_orbital": {"eV": 0.62, "percent_on_the_guest": 4}}, "-2": {"is_settled": false, "nearest_atoms_Å": {"Ge": [1.81, 2.41, 2.92, 2.94]}, "guest_off_its_site_Å": 1.4, "largest_move_of_a_host_atom_Å": 0.6, "the_cell's_moment_μB": 1, "moment_on_the_guest_μB": 0.02, "highest_filled_orbital": {"eV": 0.0, "percent_on_the_guest": 2}, "lowest_empty_orbital": {"eV": 0.52, "percent_on_the_guest": 3}}, "-3": {"is_settled": false, "nearest_atoms_Å": {"Ge": [1.8, 2.39, 2.88, 2.91]}, "guest_off_its_site_Å": 1.42, "largest_move_of_a_host_atom_Å": 0.65, "the_cell's_moment_μB": 0, "highest_filled_orbital": {"eV": 0.0, "percent_on_the_guest": 2}, "lowest_empty_orbital": {"eV": 1.33, "percent_on_the_guest": 0}}}}}, "structure": {"host": {"relaxed_in": "r²SCAN", "relaxed_by": "our DFT code", "origin_choice": 2, "cell": {"a": 5.676}, "sites": [["Ge", "8a", 0.125, 0.125, 0.125]], "starting_structure": "a measured one from the Crystallography Open Database"}, "defect_in_r²SCAN": {"supercell_vectors_Å": [[8.515, -8.515, 0.0], [8.515, 0.0, 8.515], [0.0, -8.515, 8.515]], "the_16_nearest_atoms_from_the_guest_by_charge_Å": {"0": [["Ge", 0.85, 0.75, -1.47], ["Ge", -2.21, 0.57, 1.47], ["Ge", 0.62, -2.3, 1.4], ["Ge", 2.23, 2.11, 0.0], ["Ge", -1.98, -2.12, -1.25], ["Ge", -0.72, 1.97, 2.81], ["Ge", -0.77, 1.99, -2.83], ["Ge", 2.07, -0.87, 2.79], ["Ge", 2.09, -0.89, -2.8], ["Ge", 0.7, 3.42, 1.42], ["Ge", 3.52, 0.57, 1.42], ["Ge", -3.58, 1.95, -0.02], ["Ge", 2.07, -3.71, 0.0], ["Ge", -2.16, 3.41, -1.4], ["Ge", 0.68, 0.55, 4.23], ["Ge", 3.52, -2.29, -1.39]], "-1": [["Ge", -1.43, 1.42, 0.27], ["Ge", 1.48, -1.49, 0.23], ["Ge", 1.09, 1.02, -2.67], ["Ge", -1.03, -1.09, -2.66], ["Ge", 0.08, 2.87, 1.53], ["Ge", -2.88, -0.08, 1.53], ["Ge", 2.92, 0.01, 1.51], ["Ge", -0.02, -2.93, 1.51], ["Ge", 1.46, 1.4, 2.91], ["Ge", -1.4, -1.47, 2.91], ["Ge", 2.73, 2.67, -1.54], ["Ge", -2.68, -2.74, -1.54], ["Ge", -2.78, 2.78, -1.36], ["Ge", 2.85, -2.86, -1.36], ["Ge", 0.03, -0.03, 4.32], ["Ge", 1.47, 4.18, -0.03]], "-3": [["Ge", -1.31, 1.22, 0.48], ["Ge", 1.64, -1.72, -0.24], ["Ge", 1.4, 0.53, -2.45], ["Ge", -0.64, -1.48, -2.44], ["Ge", 0.33, 2.55, 1.7], ["Ge", -2.64, -0.44, 1.69], ["Ge", 3.09, -0.53, 1.45], ["Ge", 0.44, -3.19, 1.44], ["Ge", 1.76, 0.96, 2.92], ["Ge", -1.05, -1.86, 2.91], ["Ge", -2.45, 2.37, -1.33], ["Ge", 3.04, 2.24, -1.42], ["Ge", 1.77, 3.76, 0.09], ["Ge", -2.34, -3.15, -1.43], ["Ge", -3.86, -1.87, 0.09], ["Ge", 0.33, -0.43, 4.39]]}}}, "notes": {"on all the methods": ["Charges from +3 to −3 were calculated, in a supercell of 54 atoms whose images lie 12.0 Å apart. There, at one mean-value k-point, away from Γ, VASP relaxed 96 defect structures with PBEsol, and then, with r²SCAN, the best at each charge that the defect held. A relaxation stops, often at its first step in the second functional, once it is predicted to gain under 4 meV more in the first or 8 meV in the second (16 after its first step), and that gain is counted. One that runs out of steps may have up to 50 meV left. The size correction (after Kumagai and Oba) uses a static permittivity of 17.6. Across a direct gap of only 0.35 eV that permittivity may be too large, and so the correction too small. Of the structures in PBEsol, 60 began from random distortions, at charges of +1, 0, −1, −2 and −3, and twelve of these came to no usable end. Where PBEsol left other forms near the best there, the lowest few were relaxed in r²SCAN too. Last, nine in PBEsol began from the best structure of a nearby charge. That stage found no clearly lower state that is counted. Since the first supercell's size can decide between close structures, eight more of them, at charges of +1, 0, −1, −2 and −3, were relaxed in r²SCAN in a larger one too. No clearly lower state came of that.", "At a charge of −1 and −2 the larger supercell changed the energy by far more than is usual, so the two cells may have relaxed to different structures, and the energies and levels there are less sure.", "Only the nearest neighbours are listed, so longer bonds may be left out.", "Every value leaves out spin–orbit coupling, which in r²SCAN narrows the host's gap by 0.09 eV (26%).", "The host was relaxed with its symmetry kept. On a coarser k-mesh that both codes took, VASP's gap with the supercell's PAW files differs from our DFT code's in HSE06 by −0.033 eV (−4.3%), and in DD-RSH-CAM by −0.028 eV (−4.0%).", "DD-RSH-CAM's share of exact exchange comes from the electronic permittivity in r²SCAN, and wasn't made self-consistent. Fitted to the screening in the random-phase approximation on r²SCAN's bands, its inverse range is 1.20 Å⁻¹.", "On r²SCAN's lattice Ge's conduction-band bottom lies at Γ in r²SCAN, and in HSE06 the valleys at Γ and L are level to within 0.01 eV. A shallow donor's estimate takes the mass at Γ, which is much lighter, so it is too shallow.", "The search can still miss a lower structure. In 91 settled defects of a random sample, twelve further random starting structures at each charge that they held lowered the least energy at some Fermi level by over 0.1 eV in 11, in r²SCAN's first supercell. The median of those falls was 0.4 eV (17% of the gap), and the largest 1.9 eV. Counting unstable charges too, 27 of 424 states fell by over 0.1 eV. This record's values include no such further random structures.", "To scale any error here, 0.1 eV is 13% of this crystal's gap in HSE06. The tests and other runs of ours that the methods' notes cite mostly used earlier builds of the programs."], "on r²SCAN": ["Aligned by the mean electrostatic potential, HSE06's valence-band top lies 0.14 eV below r²SCAN's, and its conduction-band bottom 0.23 eV above r²SCAN's, whose gap is 0.39 eV with the supercell's settings. Unless it is said below, a deep level stays put while those edges move, so its depth changes by that edge's shift.", "With r²SCAN, VASP also relaxed the states that are stable or nearly so in a larger supercell, of 128 atoms whose images lie 16.1 Å apart, and corrected them likewise. That changed their energies by +0.41 eV at +1, +0.19 eV at 0, +0.85 eV at −1, +0.80 eV at −2 and +0.76 eV at −3. In that cell they and the perfect crystal were last relaxed with four k-points in place of one, which by itself changed their energies by up to 0.43 eV, except that a state with a trapped or a widely spread carrier kept one, and takes that change from a state without it. The results include those changes, while the structures and the relaxation that follows a capture are the first cell's. Any other charge takes the change of the nearest one that was repeated. Counting from the valence-band top, the first cell alone gave (0/−1) shallow, about 0.012 eV from the valence-band top by a hydrogen-like model; (−1/−3) at 0.64 eV. A still larger cell might move (0/−1) and the formation energy by up to as much again, either way.", "The level (−1/−3) takes more than one electron at once, but there the charge −2 lies 0.05 eV higher, so near that a negative U isn't shown. No positive state was found to be stable in the gap (though the crossing (+1/0) lies only 0.02 eV inside the valence band).", "At a charge of 0, with one unpaired electron and 48% of the atoms' spin on two Ge, it has 1 Ge at 1.85 Å, where Ge had 4 Ge at 2.46 Å (of which 3 Ge are now 2.72 to 3.15 Å away), and lies 1.1 Å off the site. At a charge of −1, it has 2 Ge at 2.03 to 2.11 Å, where Ge had 4 Ge at 2.46 Å (of which 2 Ge are now 3.05 Å away), and lies 1.4 Å off the site. At a charge of −3, it has 2 Ge at 1.85 to 2.39 Å, where Ge had 4 Ge at 2.46 Å (of which 2 Ge are now 2.88 to 2.92 Å away), and lies 1.4 Å off the site.", "At a charge of +1 it or the atoms near it can rearrange, but the best such structure that was found misses being stable by 0.02 eV where it comes nearest: it has 1 Ge at 1.86 Å, where Ge had 4 Ge at 2.46 Å (of which 3 Ge are now 2.87 to 2.90 Å away), and lies 0.8 Å off the site.", "At a charge of −1 the defect can capture a hole from the valence-band top, which frees 0.40 eV. Its luminescence isn't settled, since with the atoms held the charge of 0 didn't stay on the defect, so these numbers are only for information. The relaxation is −0.15 eV within the cell, and −0.15 eV with the correction for its size, which would put the emission's peak at 0.55 eV.", "That near the conduction-band bottom, and at so high a charge, (−1/−3) may not lie in the gap at all, given the error of the correction for the cell's size.", "F₂ is taken as no richer than at 1000 K and 1 bar, and all else is at 0 K.", "The level (−1/−3) lies inside r²SCAN's own conduction band, and would leave the gap if it moved with that edge to HSE06's.", "The chemical potentials rest on energies at 0 K in r²SCAN, by our DFT code, of the elements, the host and any competing phases, each relaxed within its symmetry and searched for lower magnetic states in small cells. Those phases were picked from lists of known and predicted crystals by earlier calculations and learned potentials' estimates, so one may have been missed. Unmeasured cells that seem to be only the host with a little of the guest weren't counted."], "on HSE06": ["Our DFT code then relaxed the perfect cell and five of the defect's structures in HSE06, on the same lattice. The perfect cell's atoms hardly moved. The valence-band top is the perfect cell's highest level, moved by HSE06's step from its k-point to the true top, and the gap of 0.8 eV is HSE06's by our DFT code.", "At each structure's end our DFT code searched for a lower electronic state, with the net spin free. The atoms were held in that search, so it can miss a state that is lower only once they have moved. For the states that count it found none more than 0.03 eV lower.", "With r²SCAN, VASP also relaxed the states that are stable or nearly so in a larger supercell, of 128 atoms whose images lie 16.1 Å apart, and corrected them likewise. That changed their energies by +0.41 eV at +1, +0.19 eV at 0, +0.85 eV at −1, +0.80 eV at −2 and +0.76 eV at −3. In that cell they and the perfect crystal were last relaxed with four k-points in place of one, which by itself changed their energies by up to 0.43 eV, except that a state with a trapped or a widely spread carrier kept one, and takes that change from a state without it. HSE06 wasn't run in that cell, and its energies at those charges are given the same changes. A still larger cell might move a level by up to as much again, either way. Any other charge takes the change of the nearest one that was repeated.", "As the Fermi level rises through the gap, the defect's charge goes from +1 to 0, then −1, then −2, then −3. (+1/0) lies 0.03 eV above the valence-band top and 0.73 eV below the conduction-band bottom. (0/−1) lies 0.39 eV above the valence-band top and 0.37 eV below the conduction-band bottom. (−1/−2) lies 0.51 eV above the valence-band top and 0.25 eV below the conduction-band bottom. (−2/−3) lies 0.65 eV above the valence-band top and 0.11 eV below the conduction-band bottom.", "Counting from the valence-band top, the study from r²SCAN's energies, in the same gap, has (0/−1) at 0.40 eV; (−1/−3) at 0.60 eV.", "At a charge of +1, it has 1 Ge at 1.82 Å, where Ge had 4 Ge at 2.46 Å (of which 3 Ge are now 2.92 to 2.95 Å away), and lies 0.8 Å off the site. At a charge of 0, with one unpaired electron and 47% of the atoms' spin on two Ge, it has 1 Ge at 1.84 Å, where Ge had 4 Ge at 2.46 Å (of which 3 Ge are now 2.72 to 3.14 Å away), and lies 1.1 Å off the site. At a charge of −1, it has 2 Ge at 2.03 to 2.10 Å, where Ge had 4 Ge at 2.46 Å (of which 2 Ge are now 3.05 Å away), and lies 1.4 Å off the site. At a charge of −2, with one unpaired electron and 31% of the atoms' spin on one Ge, it has 2 Ge at 1.83 to 2.43 Å, where Ge had 4 Ge at 2.46 Å (of which 2 Ge are now 2.96 Å away), and lies 1.4 Å off the site. At a charge of −3, it has 2 Ge at 1.84 to 2.40 Å, where Ge had 4 Ge at 2.46 Å (of which 2 Ge are now 2.88 to 2.93 Å away), and lies 1.4 Å off the site.", "The defect's own relaxation in HSE06 gained 0.03 eV at +1, 0.02 eV at 0, 0.02 eV at −1, 0.01 eV at −2 and 0.02 eV at −3.", "At a charge of −1 the defect can capture a hole from the valence-band top, which frees 0.39 eV. Its luminescence isn't settled, since with the atoms held the charge of 0 didn't stay on the defect, so these numbers are only for information. The atoms then move, by 7.6 amu^½ Å in mass-weighted distance, and give 0.01 eV to phonons, so the emission peaks at 0.38 eV. They relax too little within the cell for the phonons' energy to be told from noise, but by a classical estimate the band is 0.05 eV wide at half its height at 300 K. The two states' parabolas cross 3.6 eV up, which is the classical barrier to capture without light. Any error in HSE06's gap passes into these energies.", "That near the conduction-band bottom, and at so high a charge, (−1/−2) and (−2/−3) may not lie in the gap at all, given the error of the correction for the cell's size.", "The charges −1 and −2 are stable by 0.07 eV at most, which is within this method's error, so they may not all be stable. The level (+1/0) lies so near the valence-band top that the charge +1 may not be stable."], "on DD-RSH-CAM": ["Our DFT code then relaxed the perfect cell and five of the defect's structures in DD-RSH-CAM, on the same lattice. The perfect cell's atoms hardly moved. The valence-band top is the perfect cell's highest level, moved by DD-RSH-CAM's step from its k-point to the true top, and the gap of 0.7 eV is DD-RSH-CAM's by our DFT code. DD-RSH-CAM's share of exact exchange falls from 100% at short range to 6% at long range, which is the inverse of the crystal's electronic permittivity, and is half way between at 0.4 Å.", "A carrier is widely spread in the hybrid. Such an electron's level is less sure. The levels beside a charge of −2 aren't settled.", "At each structure's end our DFT code searched for a lower electronic state, with the net spin free. The atoms were held in that search, so it can miss a state that is lower only once they have moved. For the states that count it found none more than 0.03 eV lower.", "With r²SCAN, VASP also relaxed the states that are stable or nearly so in a larger supercell, of 128 atoms whose images lie 16.1 Å apart, and corrected them likewise. That changed their energies by +0.41 eV at +1, +0.19 eV at 0, +0.85 eV at −1, +0.80 eV at −2 and +0.76 eV at −3. In that cell they and the perfect crystal were last relaxed with four k-points in place of one, which by itself changed their energies by up to 0.43 eV, except that a state with a trapped or a widely spread carrier kept one, and takes that change from a state without it. DD-RSH-CAM wasn't run in that cell, and its energies at those charges are given the same changes. A still larger cell might move a level by up to as much again, either way. Any other charge takes the change of the nearest one that was repeated.", "As the Fermi level rises through the gap, the defect's charge seems to go from 0 to −1, then −2, then −3. (0/−1) lies 0.31 eV above the valence-band top and 0.40 eV below the conduction-band bottom. (−1/−2) isn't settled, and came out 0.41 eV above the valence-band top and 0.30 eV below the conduction-band bottom. (−2/−3) isn't settled, and came out 0.56 eV above the valence-band top and 0.15 eV below the conduction-band bottom. No positive state was found to be stable in the gap (though the crossing (+1/0) lies only 0.07 eV inside the valence band).", "Counting from the valence-band top, the study from r²SCAN's energies, in HSE06's gap of 0.8 eV, has (0/−1) at 0.40 eV; (−1/−3) at 0.60 eV. That puts (0/−1) 0.36 eV and (−1/−3) 0.16 eV below HSE06's conduction-band bottom.", "At a charge of 0, with one unpaired electron and 43% of the atoms' spin on two Ge, it has 1 Ge at 1.80 Å, where Ge had 4 Ge at 2.46 Å (of which 3 Ge are now 2.70 to 3.08 Å away), and lies 1.1 Å off the site. At a charge of −1, it has 2 Ge at 2.00 to 2.08 Å, where Ge had 4 Ge at 2.46 Å (of which 2 Ge are now 3.03 Å away), and lies 1.4 Å off the site. At a charge of −2, with one unpaired electron, it has 2 Ge at 1.81 to 2.41 Å, where Ge had 4 Ge at 2.46 Å (of which 2 Ge are now 2.93 Å away), and lies 1.4 Å off the site. At a charge of −3, it has 2 Ge at 1.80 to 2.39 Å, where Ge had 4 Ge at 2.46 Å (of which 2 Ge are now 2.88 to 2.91 Å away), and lies 1.4 Å off the site.", "At a charge of +1 it can rearrange, but the best such structure that was found misses being stable by 0.07 eV where it comes nearest: it has 1 Ge at 1.78 Å, where Ge had 4 Ge at 2.46 Å (of which 3 Ge are now 2.88 to 2.91 Å away), and lies 0.8 Å off the site.", "The defect's own relaxation in DD-RSH-CAM gained 0.06 eV at +1, 0.06 eV at 0, 0.04 eV at −1, 0.04 eV at −2 and 0.05 eV at −3. At a charge of −2 a carrier has a wide orbital, which in so small a cell gains up to 0.10 eV too much by exchange with itself, so it may be bound that much less.", "At a charge of 0 the defect can capture an electron from the conduction-band bottom, which frees 0.40 eV. Its luminescence isn't settled, since in one parabola the forces would account for under half of the relaxation within the cell (as where a bond forms or breaks, or more rarely where one k-point sets the two states' unlike orientations apart in energy). The atoms then move, by 7.5 amu^½ Å in mass-weighted distance. Any error in DD-RSH-CAM's gap passes into these energies. The two charges' structures weren't found in matching places and orientations, and copies that are alike in the crystal can differ in energy in this supercell at its one k-point. So the final state was relaxed again from its copy nearest the initial structure, and ended 0.71 eV higher.", "That near the conduction-band bottom, and at so high a charge, (−2/−3) may not lie in the gap at all, given the error of the correction for the cell's size."]}, "run_times": ["HSE06 single point, with a search for lower states, in our DFT code (54 atoms): 18 s on one H100.", "HSE06 relaxation, with a search for lower states, in our DFT code, 4 runs (54 atoms): 11 to 26 s each on one H200.", "HSE06 band edges of the host in our DFT code (2 atoms): 11 s on 16 vCPUs (AMD EPYC).", "HSE06 relaxation, with a search for lower states, in our DFT code, 2 runs (54 atoms): 917 to 1,864 s each on 8 vCPUs (Intel Xeon).", "DD-RSH-CAM single point, with a search for lower states, in our DFT code (54 atoms): 24 s on one H100.", "DD-RSH-CAM relaxation, with a search for lower states, in our DFT code, 4 runs (54 atoms): 11 to 39 s each on one H200.", "DD-RSH-CAM band edges of the host in our DFT code (2 atoms): 11 s on 16 vCPUs (AMD EPYC).", "DD-RSH-CAM relaxation, with a search for lower states, in our DFT code, 3 runs (54 atoms): 726 to 1,294 s each on 8 vCPUs (AMD EPYC, Intel Xeon).", "HSE06 single point, with a search for lower states, in our DFT code (54 atoms): 15 s on one H200.", "DD-RSH-CAM single point, with a search for lower states, in our DFT code (54 atoms): 11 s on one H200.", "HSE06 single point of a reference in our DFT code, 2 runs (2 atoms): 5 to 20 s each on 8 vCPUs (AMD EPYC).", "r²SCAN single point, with a search for lower states, in our DFT code, 4 runs (54 atoms): 78 to 152 s each on 8 vCPUs (AMD EPYC).", "r²SCAN single point of a reference in our DFT code, 2 runs (2 atoms): 4 to 5 s each on 8 vCPUs (AMD EPYC)."]}